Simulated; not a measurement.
{"formula": "LuPt3", "space_group": "Pm-3m", "property": "relaxed structure and ground state", "method": {"name": "LAK", "program": "VASP 6.6.1", "in_general": "The crystal is relaxed with density functional theory in VASP, a plane-wave PAW code, using LAK, a meta-GGA functional, with spin. DFT starts from a learned potential's guess (PET-MAD or PET-OMat) where that lies near the starting structure, and from the starting structure too where the guess goes far. A few collinear magnetic orders are tried wherever a moment survives, and the relaxation keeps the starting symmetry unless such an order lowers it. All this is at 0 K, for perfectly ordered crystals, without zero-point energy, spin–orbit coupling, a Hubbard U or long-range dispersion forces. VASP gives the energies, forces and stresses, and our own optimiser moves the atoms and the cell, with the stress corrected for the finite cutoff."}, "values": {"volume_Å3_per_atom": 17.42, "density_g_per_cm3": 18.11, "formation_energy_eV_per_atom": -1.062, "band_gap_eV": 0.0, "magnetic_order": "none"}, "structure": {"cell": {"a": 4.115}, "sites": [["Lu", "1a", 0, 0, 0], ["Pt", "3c", 0, 0.5, 0.5]], "relaxed_in": "LAK", "starting_structure": "a measured one from the Crystallography Open Database", "before_relaxation": {"space_group": "Pm-3m", "cell": {"a": 4.027}, "sites": [["Lu", "1a", 0, 0, 0], ["Pt", "3c", 0, 0.5, 0.5]]}}, "measured": ["Measured at an unlisted temperature: a = 4.027 Å (Erdmann and Keller, Journal of Solid State Chemistry 7, 40, 1973; COD 1523563). The relaxed volume is 6.7% larger."], "notes_on_the_results": {"notes": ["Relaxed LuPt₃: space group Pm-3m, 4 atoms in the primitive cell, 17.42 Å³ per atom, 18.11 g/cm³", "Neighbours: Lu has 12 Pt at 2.91 Å [cuboctahedron]. Pt has 4 Lu at 2.91 Å and 8 Pt at 2.91 Å [cuboctahedron].", "Formation energy: −1.062 eV per atom, from hcp Lu (space group P6_3/mmc, ferromagnetic in LAK, unlike the real metal) and fcc Pt (space group Fm-3m, ferromagnetic in LAK, unlike the real metal).", "Magnetism: no moments.", "This is the lowest state found from eight collinear starts. On the structure relaxed from parallel spins, rougher runs with fewer k-points give the states these energies in meV per Pt: parallel, −0.9; no moments, 0. With each relaxed and with the full k-points, the lowest of them loses its moments.", "Band gap (LAK): none, so it is a metal. The density of states at the Fermi level, averaged over about 0.1 eV, is 0.75 per eV per atom."]}, "run_times": {"this_calculation": ["VASP, LAK single point, 10 runs (light settings): from 41 s (4 atoms, 5×5×5 k-mesh, spin-polarised) to 7.4 min (8 atoms, 6×6×6 k-mesh, spin-polarised) on 4 vCPUs, summing to 35 min.", "The learned potential PET-OMat, finite-difference Hessian to precondition DFT's relaxation, 4 runs (4 atoms): 10 to 11 s each on 4 vCPUs (AMD EPYC), summing to 41 s.", "VASP, LAK relaxation (4 atoms, 500 k-points, 4 steps): 4.7 min on 4 vCPUs (AMD EPYC).", "VASP, LAK relaxation, 3 runs (4 atoms, 1,458 k-points, 3 steps): from 3.0 min to 23 min (spin-polarised) on 16 vCPUs (AMD EPYC), summing to 46 min.", "VASP, LAK single point with band energies (4 atoms, 686 k-points, bands at 78 k-points): 3.5 min on 4 vCPUs (AMD EPYC).", "Together these used 15 vCPU-hours."]}}